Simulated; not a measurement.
{"formula": "Sr3B6O11(OH)2", "space_group": "P-1", "property": "spin–orbit splittings at the band edges", "method": {"name": "r²SCAN with spin–orbit coupling", "program": "dft", "known_error": "In our tests on 11 semiconductors with no atom heavier than tellurium, r²SCAN's split-off energies were typically 5% under the measured ones (in Carrier and Wei, arXiv:cond-mat/0403409), while its gaps are usually too narrow, and its spin splittings have had only one test against measurement (Sakano et al., arXiv:1205.3005)."}, "notes": ["The bands, and so the gap, were made self-consistent with spin–orbit coupling, with no atom moved.", "The crystal has an inversion, which with time reversal keeps every level twofold, so no band's spins are split.", "The remaining notes are on the crystal's structure and ground state.", "The gap in r²SCAN is typically 20 to 30% too narrow, by our tests."], "values": {"r²SCAN_gap_without_the_coupling_eV": 5.74, "r²SCAN_gap_with_the_coupling_eV": 5.74, "valence_top_at": "Γ", "conduction_bottom_at": "Γ", "valence_spin_splitting_meV": 0, "valence_spin_splitting_coefficient_α_eV_Å": 0, "conduction_spin_splitting_meV": 0, "conduction_spin_splitting_coefficient_α_eV_Å": 0}, "structure": {"cell": {"a": 6.623, "b": 6.671, "c": 11.392, "alpha": 91.07, "beta": 94.46, "gamma": 93.24}, "sites": [["Sr", "2i", 0.0679, 0.3781, 0.2648], ["Sr", "2i", 0.3214, 0.2367, 0.9724], ["Sr", "2i", 0.3753, 0.7267, 0.4784], ["H", "2i", 0.2536, 0.6574, 0.9048], ["H", "2i", 0.486, 0.3577, 0.7454], ["B", "2i", 0.0531, 0.8541, 0.2766], ["B", "2i", 0.1158, 0.7795, 0.0652], ["B", "2i", 0.1767, 0.2361, 0.5596], ["B", "2i", 0.2646, 0.966, 0.7021], ["B", "2i", 0.3813, 0.979, 0.2016], ["B", "2i", 0.4595, 0.6613, 0.7719], ["O", "2i", 0.0121, 0.2752, 0.6253], ["O", "2i", 0.0114, 0.7287, 0.1639], ["O", "2i", 0.0346, 0.7247, 0.9575], ["O", "2i", 0.0584, 0.97, 0.7313], ["O", "2i", 0.2418, 0.3621, 0.4785], ["O", "2i", 0.2693, 0.8974, 0.2954], ["O", "2i", 0.2835, 0.0628, 0.5835], ["O", "2i", 0.3004, 0.8913, 0.0827], ["O", "2i", 0.3096, 0.7514, 0.6915], ["O", "2i", 0.3673, 0.1988, 0.1952], ["O", "2i", 0.3726, 0.5858, 0.8818], ["O", "2i", 0.4075, 0.0739, 0.7874], ["O", "2i", 0.4597, 0.5171, 0.2851]], "relaxed_in": "r²SCAN", "starting_structure": "a measured one from the Crystallography Open Database"}, "ground_state": {"method": "r²SCAN", "program": "dft", "energy_above_hull_meV_per_atom": 0, "magnetic_order": "none"}, "notes_on_the_results": {"notes": ["Without the coupling, neither edge is a threefold level that lies clear of the other bands, so no split-off energy is given."]}, "run_times": {"this_property": ["r²SCAN+SOC single point with band energies (48 atoms, 18 k-points, with a search for the band edges over many further k-points): 44 s on 16 vCPUs (AMD EPYC)."]}}